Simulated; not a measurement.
{"formula": "Cs2Ni3S4", "space_group": "P6_3/mmc", "property": "effective masses", "method": {"name": "r²SCAN+rVV10 without spin–orbit coupling or phonons, as the bare bands' conductivity masses, averaged over each edge's carriers at 300 K", "program": "The DFT code and BoltzTraP2 26.3.1", "known_error": "We have no test on the edges of a gap that may lie between d levels, whose masses depend strongly on the functional."}, "notes": ["A carrier's mass is the harmonic mean over directions.", "The distance to the next band is the least at one k-point, among the states within 0.1 eV of the edge.", "Spin–orbit coupling splits a degenerate valence top, and can make the holes' density-of-states mass lighter.", "Values are capped at 50 mₑ. A heavier mass is only rough, and the interpolation's noise can make it far too light.", "Coordinates of k are in the reciprocal axes of the conventional cell.", "The remaining notes are on the crystal's structure and ground state.", "The gap in r²SCAN+rVV10 is typically 20 to 30% too narrow, by our tests."], "caution": "Some of these results are doubtful; see the notes after them.", "values": {"electron_mass_mₑ": 1.3, "electron_masses_by_direction_mₑ": {"in the ab plane": 1.1, "along c": 2.1}, "electron_density_of_states_mass_mₑ": 5.6, "effective_density_of_conduction_states_at_300_K_per_cm3": 3.3e+20, "conduction_bottom_at": "near k = (0.21, 0.16, 0)", "distance_to_the_next_conduction_band_eV": 0.0, "hole_mass_mₑ": 2.6, "hole_masses_by_direction_mₑ": {"in the ab plane": 1.8, "along c": "over 50"}, "hole_density_of_states_mass_mₑ": 6.8, "effective_density_of_valence_states_at_300_K_per_cm3": 4.4e+20, "valence_top_at": "K", "distance_to_the_next_valence_band_eV": 0.0}, "structure": {"cell": {"a": 5.81, "c": 14.951}, "sites": [["Cs", "4f", "1/3", "2/3", 0.0877], ["Ni", "6h", 0.8337, 0.6674, 0.25], ["S", "4e", 0, 0, 0.1548], ["S", "4f", "1/3", "2/3", 0.6548]], "relaxed_in": "r²SCAN+rVV10", "starting_structure": "a calculated one from the Materials Project"}, "ground_state": {"method": "r²SCAN+rVV10", "program": "dft", "energy_above_hull_meV_per_atom": 0, "magnetic_order": "none"}, "notes_on_the_results": {"notes": ["Holes, whose edge lies at K: 1.75 mₑ in the ab plane and 1100 along c, with a harmonic mean of 2.62. Their density-of-states mass, with all bands and valleys, is 6.77 mₑ. Two bands meet at the edge.", "The gap of these bands, 1.12 eV, is well under HSE06's with spin–orbit coupling, 2.38, but HSE06 can overstate the gaps of such compounds, so either may be the nearer."]}, "run_times": {"this_property": ["r²SCAN+rVV10 single point with band energies, 5 runs (18 atoms, 32 k-points): from 7 s (bands at 16 k-points) to 53 s (bands at 320 k-points) on 16 vCPUs (AMD EPYC), summing to 2.5 min.", "r²SCAN+rVV10 single point with band energies (18 atoms, 32 k-points, bands at 2 k-points): 13 s on 4 vCPUs (AMD EPYC).", "BoltzTraP2, band interpolation and Boltzmann transport (18 atoms, 12 bands, 338 irreducible k-points): 6 s on 4 vCPUs (AMD EPYC).", "Together these used 40 vCPU-minutes."]}}